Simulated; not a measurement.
{"formula": "AmMo(PO4)2", "space_group": "C2/m", "property": "relaxed structure and formation energy", "method": {"name": "r²SCAN+U (U = 2.7 eV on Mo)", "program": "dft", "known_error": "On oxides and halides with a U in our tests, it missed measured formation enthalpies by 0.03 eV per atom and volumes by 1% on average."}, "notes": ["DFT took every step of the relaxation. No distortion of lower symmetry was looked for, except any that an order of spins or orbitals brings, so the crystal may be unstable against one.", "The values with spin–orbit coupling rest on a further run, with no atom moved and the spins started along c. All the others leave it out. With Pa to Cm we haven't tested the coupling's effect on the formation energy against measurement, and it can differ much between functionals and between programs.", "The hull is built from a list of measured and predicted phases of these elements, in the same method. Most of those were relaxed by a learned potential and then loosely by DFT, which in a few left the potential's cell as it was.", "The energies of the metals with a U, and of O₂, F₂ and Cl₂, each have a shift that is fitted to measured formation enthalpies.", "The density takes Am's mass number as 243.", "A label such as O1 counts that element's sites, in the structure's order.", "Through its 6 O, Am shares edges with 2 Mo, and corners with 6 P. Through its 6 O, Mo shares edges with 2 Am, and corners with 6 P. Through its 4 O, P shares corners with 3 Am and 3 Mo.", "Our list of phases has no other structure of this formula, so none was compared.", "Nearly all the compounds of Am from which the hull is built are copies of like elements' compounds, so a missing competing phase is likelier than usual.", "A partly filled 5f shell has several states in r²SCAN, and a calculation can end in one that is up to 0.1 eV per atom above the lowest, with another gap and another ranking of the magnetic orders. In our tests against measurement, r²SCAN bound trivalent americium too weakly, by about 0.8 eV for each Am atom, and tetravalent by 0.4. So it can make americium divalent where it really isn't.", "The moments on americium are the spins alone, without the orbital moment. In trivalent americium, the usual kind, the orbital moment cancels the spin, so americium may really have no moment.", "Americium has no stable isotope, so this crystal is radioactive.", "Its gap is called direct or indirect in the zone of the magnetic cell, which is twice as large as the crystal's primitive cell and folds its bands. r²SCAN puts the filled 5f levels of americium too high and the empty ones too low, so the real gap may be much wider than r²SCAN's, as it was by 1.5 to 2 eV in our tests of three dioxides.", "r²SCAN+U can choose the wrong magnetic order, or give one to a crystal that really has none."], "caution": "Some of these results are doubtful; see the notes after them.", "values": {"formation_energy_eV_per_atom": -2.688, "energy_above_hull_meV_per_atom": 30, "band_gap_eV": 0.72, "gap_is_direct": false, "least_direct_gap_eV": 0.73, "density_g_per_cm3": 5.69, "volume_Å3_per_atom": 12.87, "magnetic_order": "antiferromagnetic", "kind_of_order_is_decided_in_this_method": true, "net_moment_μB_per_formula_unit": 0.0, "formation_energy_with_spin_orbit_eV_per_atom": -2.693, "band_gap_with_spin_orbit_eV": 0.63, "dimensions_of_bonding": 3, "is_polar": false, "nearest_neighbours_Å": {"P–O": 1.5, "Mo–O": 2.07, "Am–O": 2.42}, "neighbours": {"Am": "6 O (4 at 2.42 and 2 at 2.44 Å) [4 more O at 3.15 Å]", "Mo": "6 O (2 at 2.07 and 4 at 2.15 Å) [MoO₆ octahedron, angles 78 to 102°]", "P": "4 O (1 at 1.50, 1 at 1.53 and 2 at 1.56 Å)", "O1": "1 P at 1.50 Å and 1 Mo at 2.07 Å (P–O–Mo 139°)", "O2": "1 P at 1.53 Å and 1 Am at 2.44 Å", "O3": "1 P at 1.56 Å, 1 Mo at 2.15 Å (P–O–Mo 127°) and 1 Am at 2.42 Å"}, "shortest_distances_of_other_pairs_Å": {"Am–Mo": 3.66}, "lowest_mixture_of_other_formulas": [{"formula": "AmPO4", "space_group": "P2_1/c", "share_of_atoms": 0.5, "formation_energy_eV_per_atom": -3.096, "structure_is_by_analogy": true}, {"formula": "MoPO4", "space_group": "Cmcm", "share_of_atoms": 0.5, "formation_energy_eV_per_atom": -2.339, "structure_is_by_analogy": true}], "energy_above_that_mixture_meV_per_atom": 30}, "structure": {"cell": {"a": 8.019, "b": 5.272, "c": 7.313, "beta": 92.31}, "sites": [["Am", "2a", 0, 0, 0], ["Mo", "2c", 0, 0, 0.5], ["P", "4i", 0.3698, 0, 0.7331], ["O", "4i", 0.2537, 0, 0.5665], ["O", "4i", 0.2934, 0, 0.9213], ["O", "8j", 0.0184, 0.2576, 0.2736]], "relaxed_in": "r²SCAN+U (U = 2.7 eV on Mo)", "before_relaxation": {"source": "a guess, made by putting other elements into another crystal's structure, with its cell estimated from like compounds, by learned potentials and a fit to DFT's volumes", "space_group": "C2/m", "cell": {"a": 8.066, "b": 5.214, "c": 7.299, "beta": 92.27}, "sites": [["Am", "2a", 0, 0, 0], ["Mo", "2c", 0, 0, 0.5], ["P", "4i", 0.3629, 0, 0.7255], ["O", "4i", 0.2402, 0, 0.5623], ["O", "4i", 0.2895, 0, 0.9114], ["O", "8j", 0.0276, 0.2587, 0.2889]]}}, "notes_on_the_results": {"notes": ["One compound that might be among its lowest competing phases, AmMo₅O₈ (structure by analogy, space group P2_1/c, with 56 atoms in its primitive cell), went uncalculated, so the energy above the hull may be too low.", "The formation energy is relative to distorted double hcp Am (antiferromagnetic in r²SCAN, unlike the real metal), Mo's fitted energy, black P (measured enthalpies usually start from red P or else from white P, which lies higher) and O₂'s fitted energy.", "The relaxed crystal is itself among the listed phases, one built by analogy with a form of BaMoP₂O₈.", "In its magnetic order, a distortion strains the crystal by up to 1.9% and shifts atoms by up to 0.05 Å, which is averaged out in the structure that is given. Before that averaging, Am has 6 O (2 at 2.40 and 4 at 2.44 Å).", "Occupations of the d shells' natural orbitals, out of 1 for each spin, with U = 2.7 eV on Mo: Mo, majority 0.99, 0.98 × 2, 0.27, 0.26 and minority 0.24, 0.22, 0.09 × 2, 0.07.", "Spin–orbit coupling changes the gap by at most a third, and on average narrows the direct gaps by under a third of the least one, so the bands are taken not to be inverted by it."]}, "run_times": {"relaxation_and_ground_state": ["r²SCAN+U single point, 8 runs (12 atoms, spin-polarised): from 36 s to 54 s (both of those: 64 k-points) on 4 vCPUs (Intel Xeon), summing to 5.5 min.", "r²SCAN+U single point, 10 runs (spin-polarised): from 12 s (24 atoms, 45 k-points, light settings) to 61 s (24 atoms, 128 k-points) on 16 vCPUs (Intel Xeon), summing to 4.6 min.", "r²SCAN+U search for the lowest filling of the orbitals (12 atoms, 18 k-points, spin-polarised, light settings): 2.2 min on 4 vCPUs (Intel Xeon).", "r²SCAN+U relaxation, 3 runs (spin-polarised): from 1.8 min (12 atoms, 256 k-points, 6 steps) to 15 min (24 atoms, 128 k-points, 14 steps) on 16 vCPUs (Intel Xeon), summing to 20 min.", "r²SCAN+U single point with band energies, 3 runs (24 atoms, spin-polarised): from 60 s (40 k-points, bands at 15 k-points) to 3.2 min (128 k-points, bands at 230 k-points) on 16 vCPUs (Intel Xeon), summing to 6.6 min.", "r²SCAN+U+SOC single point with band energies, 2 runs (24 atoms, 40 k-points): 3.2 min (bands at 15 k-points) and 39 min (with a search for the band edges over many further k-points) on 16 vCPUs.", "Together these used 20 vCPU-hours."]}}